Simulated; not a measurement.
{"formula": "ZnO", "space_group": "P6_3mc", "property": "point defect", "of": {"defect": "Pm on Zn's site", "site": ["Zn", "2b", "1/3", "2/3", 0.1665]}, "method": {"name": "r²SCAN supercell at one k-point, searched from several starting structures in PBEsol, corrected for its size, and set against HSE06's band edges, with the 4f electrons of Pm held in the core, as many as Pm³⁺ has", "program": "VASP 6.6.1, with our DFT code for the band edges and the permittivity, and pydefect 0.10.1 for the correction", "known_error": "This sort of defect wasn't checked systematically, but donors' levels deeper than 0.1 eV were 0.4 eV from measured ones on average, and anion vacancies' 0.6 eV; any level at which the 4f shell of Pm gains or loses an electron is missing, and so is any charge that needs one; formation energies were 0.5 eV off for Schottky and Frenkel pairs, nearly all in halides, and a like calculation of neutral oxygen vacancies was 0.8 eV off."}, "notes": ["The remaining notes are on the crystal's structure and ground state.", "A crystal with this formula and space group has been made, but this one began from another, predicted structure, and needn't have the same arrangement of atoms.", "The gap of an oxide of Zn, Cd, In or tetravalent Sn in r²SCAN is often half the real one."], "caution": "Some of these results are doubtful; see the notes after them.", "values": {"host_band_gap_eV": 2.44, "stable_charges": [1, 0], "transition_levels": [{"charges": "+1/0", "above_valence_band_eV": 2.41, "below_conduction_band_eV": 0.03, "kind": "shallow donor"}], "formation_energy_with_fermi_level_at_valence_band_top_eV": {"+1": -1.24, "0": 1.16}, "formation_energy_with_fermi_level_in_mid_gap_eV": -0.02, "growth_for_these_energies": {"favours_the_defect": "most", "chemical_potentials_from_elements_at_0_K_eV": {"Pm": -4.3, "Zn": 0.0}, "in_equilibrium_with": ["elemental Zn", "solid Pm₂O₃ from the Materials Project"]}}, "structure": {"cell": {"a": 3.224, "c": 15.732}, "sites": [["Zn", "2a", 0, 0, 0], ["Zn", "2b", "1/3", "2/3", 0.1665], ["Zn", "2b", "1/3", "2/3", 0.8333], ["O", "2a", 0, 0, 0.1252], ["O", "2b", "1/3", "2/3", 0.292], ["O", "2b", "1/3", "2/3", 0.9588]], "relaxed_in": "r²SCAN", "starting_structure": "a calculated one from the Open Quantum Materials Database"}, "ground_state": {"method": "r²SCAN", "program": "our DFT code", "energy_above_hull_meV_per_atom": 6, "magnetic_order": "none"}, "notes_on_the_results": {"notes": ["Charges from +1 to −1 were calculated, in a supercell of 108 atoms whose images lie 9.7 Å apart. There, at one mean-value k-point, away from Γ, VASP relaxed eleven defect structures with PBEsol, and then, with r²SCAN, the best at each charge that the defect held. A relaxation stops, often at its first step in the second functional, once it is predicted to gain under 4 meV more in the first or 8 meV in the second, and that gain is counted. One that runs out of steps may have up to 50 meV left. The size correction (after Kumagai and Oba) uses a static permittivity of 9.1 to 9.4 by axis. Of three sites it is on the one that is lowest at a charge of +1, by 0.07 and 0.10 eV in PBEsol. Its other charges were started only there, and on another site its levels may differ.", "Aligned by the mean electrostatic potential, HSE06's valence-band top lies 0.91 eV below r²SCAN's, and its conduction-band bottom 0.37 eV above r²SCAN's, whose gap is 1.16 eV with the supercell's settings. Unless it is said below, a deep level stays put while those edges move, so its depth changes by that edge's shift.", "The level (+1/0) is shallow: no deeper state of its electron was found by a search that began in PBEsol, and a hydrogen-like model with a calculated band mass of 0.2 free-electron masses binds it by roughly 0.032 eV.", "At a charge of +1, it has 4 O at 2.18 to 2.21 Å, where Zn had 4 O at 1.97 Å.", "The 4f electrons of Pm are held in the core, so any band edge, level or trapping that they would bring is left out. At a charge of −1 the extra electrons spread widely from each of the search's usual starting structures that settled in PBEsol, whose conduction band lies too low. So three distorted starting structures were relaxed again at a k-point where that band lies 0.88 eV higher. None gave a settled structure with those electrons localised in the gap. A DX centre isn't ruled out.", "O₂ is taken as no richer than at 1000 K and 1 bar, and all else is at 0 K. With the Fermi level less than 1.24 eV above the valence-band top its energy is below zero, so it would form until it had pushed the Fermi level back.", "Only the nearest neighbours are listed, so longer bonds may be left out. HSE06 often makes so wide a gap too narrow, by a few tenths of an eV or, in the widest, by over 2 eV, so levels may lie further from one edge or both than is given, and one just inside the true gap may be missed. The edges' error also passes into the formation energies of charged states, and of those with a shallow or localised carrier.", "The remaining notes are on the crystal's structure and ground state.", "The crystal lies 6 meV per atom above another structure of this formula, a measured one (COD 2300450) in space group P6_3mc too but with its atoms arranged differently."]}, "run_times": {"this_property": ["Our DFT code, r²SCAN single point (12 atoms, 98 k-points): 8 s on 4 vCPUs (AMD EPYC).", "Our DFT code, HSE06 single point (12 atoms, 162 k-points): 40 s on 16 vCPUs (AMD EPYC).", "Our DFT code, r²SCAN single point with band energies (12 atoms, 162 k-points, bands at 4 k-points): 9 s on 4 vCPUs (AMD EPYC).", "Our DFT code, r²SCAN DFPT Γ-point phonons, permittivity and Born charges with their ground state (12 atoms, 200 k-points, 675-point k-mesh for the density and further k-points of its own for the field's response): 90 s on 16 vCPUs (AMD EPYC).", "pydefect, finite-size charge corrections, 10 runs: 3 to 4 s each on 4 vCPUs (AMD EPYC), summing to 31 s.", "Its runs, timed or not, include those on the perfect crystal, and any on an element, but not those behind its hull of competing phases."]}}